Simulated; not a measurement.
{"formula": "AgIrF5", "space_group": "C2/c", "property": "relaxed structure and formation energy", "method": {"name": "r²SCAN", "program": "Our DFT code, and our DFT code for spin–orbit coupling, in r²SCAN's locally collinear form", "known_error": "On oxides and halides in our tests, it missed measured formation enthalpies by 0.07 eV per atom and volumes by 1% on average. Its competing phases and elements may have used any of our builds. Put on one zero, their energies agreed within 0.13 meV per atom in nine of ten, but about one magnetic run in fifty ended in another state."}, "notes": ["A learned potential took the relaxation's first steps, and DFT finished it. No distortion of lower symmetry was looked for, except any that an order of spins or orbitals brings, so the crystal may be unstable against one.", "The values with spin–orbit coupling rest on a further run, with no atom moved and the spins started along c. All the others leave it out. In our tests on six compounds, our DFT code and VASP differed by 0.01 eV per atom on average in the coupling's effect on the formation energy.", "The hull is built from a list of measured and predicted phases of these elements, in the same method. Most of those were relaxed by a learned potential and then loosely by DFT, which in a few left the potential's cell as it was.", "In our tests the cohesive energies of 22 transition metals missed by 0.4 eV per atom on average, and a compound carries its elements' errors in proportion.", "A label such as F1 counts that element's sites, in the structure's order.", "The formation energy is relative to fcc Ag, fcc Ir and F₂ molecules.", "Its gap is called direct or indirect in the zone of the magnetic cell, which is twice as large as the crystal's primitive cell and folds its bands.", "The magnetic orders were compared without spin–orbit coupling, which is strong on Ir, and can change which is lowest.", "r²SCAN can choose the wrong magnetic order, or give one to a crystal that really has none."], "caution": "Some of these results are doubtful; see the notes after them.", "values": {"formation_energy_eV_per_atom": -1.542, "energy_above_hull_meV_per_atom": 14, "cohesive_energy_eV_per_atom": 3.6, "band_gap_eV": 0.53, "gap_is_direct": false, "least_direct_gap_eV": 0.56, "density_g_per_cm3": 6.35, "volume_Å3_per_atom": 14.77, "magnetic_order": "antiferromagnetic", "kind_of_order_is_decided_in_this_method": false, "net_moment_μB_per_formula_unit": 0.0, "formation_energy_with_spin_orbit_eV_per_atom": -1.568, "band_gap_with_spin_orbit_eV": 0.53, "dimensions_of_bonding": 3, "is_polar": false, "nearest_neighbours_Å": {"Ir–F": 1.91, "Ag–F": 2.31}, "neighbours": {"Ag": "6 F (2 at 2.31, 2 at 2.49 and 2 at 2.50 Å) [AgF₆ octahedron, angles 82 to 98°]", "Ir": "6 F (2 at 1.91, 2 at 1.93 and 2 at 2.01 Å) [IrF₆ octahedron, angles 84 to 96°]", "F1": "2 Ir at 2.01 Å (133° apart)", "F2": "1 Ir at 1.91 Å and 1 Ag at 2.31 Å (Ir–F–Ag 141°)", "F3": "1 Ir at 1.93 Å and 2 Ag at 2.49 and 2.50 Å"}, "shortest_distances_of_other_pairs_Å": {"Ag–Ag": 3.69, "Ir–Ir": 3.69, "Ag–Ir": 3.91}, "lowest_mixture_of_other_formulas": [{"formula": "AgIrF6", "space_group": "R-3", "share_of_atoms": 0.762, "formation_energy_eV_per_atom": -1.606, "structure_is_from": "OQMD"}, {"formula": "Ag2IrF6", "space_group": "P4_2/mnm", "share_of_atoms": 0.214, "formation_energy_eV_per_atom": -1.488, "structure_is_from": "OQMD"}, {"formula": "Ir", "share_of_atoms": 0.024}], "energy_above_that_mixture_meV_per_atom": 1}, "structure": {"cell": {"a": 7.82, "b": 7.97, "c": 7.37, "beta": 115.85}, "sites": [["Ag", "4a", 0, 0, 0], ["Ir", "4b", 0, 0.5, 0], ["F", "4e", 0, 0.4004, 0.25], ["F", "8f", 0.0612, 0.2764, 0.9536], ["F", "8f", 0.2319, 0.0502, 0.358]], "relaxed_in": "r²SCAN", "before_relaxation": {"source": "a guess, made by putting other elements into another crystal's structure, and relaxing or resizing it with learned potentials", "space_group": "C2/c", "cell": {"a": 7.68, "b": 7.971, "c": 7.413, "beta": 116.25}, "sites": [["Ag", "4a", 0, 0, 0], ["Ir", "4b", 0, 0.5, 0], ["F", "4e", 0, 0.4062, 0.25], ["F", "8f", 0.0562, 0.2745, 0.9494], ["F", "8f", 0.2239, 0.0466, 0.3551]]}}, "notes_on_the_results": {"notes": ["The lowest orders that were compared lie within 1 meV per magnetic atom of each other, so in this method the crystal would order only below about 10 K, if at all, unless other pairs of spins couple more strongly.", "Through its 6 F, Ag shares edges with 2 Ag, and corners with 6 Ir. Through its 6 F, Ir shares corners with 6 Ag and 2 Ir (Ir–F–Ir 133°).", "The crystal lies 14 meV per atom above another structure of this formula, one built by analogy with a form of AgGeF₅, in space group C2/c too but with its atoms arranged differently. That structure has a formation energy of −1.556 eV per atom and 15.7 Å³ per atom, and is listed with 14 atoms in its primitive cell. On its own mesh of k-points, that structure's gap is 0.4 eV in r²SCAN (a full calculation may find another magnetic order, and a gap that differs by about 1 eV).", "The relaxed crystal is itself among the listed phases, one built by analogy with a form of AgCoF₅.", "The magnetic order is undecided, since the lowest states are too close to rank with confidence.", "The gap depends on the order: in r²SCAN and on the same k-points, another state, with a net moment of 1.0 μB per formula unit, has a gap that is 0.15 eV narrower.", "Without a U, the gap in r²SCAN of a compound with moments on an open d shell can be several times too narrow.", "Spin–orbit coupling takes its largest spin moment from 0.48 to 0.32 μB.", "The two runs' gaps are 0.55 eV with the coupling and 0.55 eV without it, and the gap that is given adds that change to the ground state's own. With the coupling, single spins ended up to 24° from their starting order and axis, so its changes include that.", "With spin–orbit coupling, Ir's spin density can point many ways within each atom, and r²SCAN has no unique form for that. The run with it takes the locally collinear form, which follows the spin's direction at each point. The gap and Ir's spin can depend strongly on that choice, and on the code. The projected form, which is our DFT code's default and takes only the spin along one axis, tends to give narrower gaps, and the multicollinear form wider ones. None is known to be the most accurate. We haven't tested this form's energies or densities of states against another code."]}, "run_times": {"relaxation_and_ground_state": ["The learned potential PET-MAD, first guess at the structure, which DFT may not use (14 atoms): 17 s on 4 vCPUs (AMD EPYC).", "Our DFT code, r²SCAN single point, 5 runs (14 atoms): from 10 s (96 k-points, light settings) to 18 s (96 k-points, spin-polarised, light settings) on 4 vCPUs (AMD EPYC), summing to 75 s.", "Our DFT code, r²SCAN single point, 8 runs (spin-polarised): from 8 s (14 atoms, 96 k-points, light settings) to 21 s (28 atoms, 48 k-points, light settings) on 16 vCPUs (AMD EPYC), summing to 1.9 min.", "Our DFT code, r²SCAN relaxation, 5 runs (spin-polarised): from 12 s (14 atoms, 96 k-points, 4 steps) to 50 s (28 atoms, 120 k-points, 2 steps) on 16 vCPUs (AMD EPYC), summing to 1.8 min.", "Our DFT code, r²SCAN single point with band energies, 2 runs (28 atoms, 120 k-points, spin-polarised): 73 s (bands at 29 k-points) and 87 s (bands at 186 k-points) on 16 vCPUs (AMD EPYC).", "Our DFT code, r²SCAN single point with band energies (28 atoms, 32 k-points, bands at 14 k-points, spin-polarised): 24 s on 16 vCPUs (Intel Xeon).", "Our DFT code, r²SCAN+SOC single point with band energies (28 atoms, 32 k-points, bands at 14 k-points, with a search for the band edges over many further k-points): 7.8 min on 16 vCPUs (Intel Xeon).", "Together these used 4.0 vCPU-hours."]}}